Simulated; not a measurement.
{"formula": "BaBe2Si2O7", "space_group": "Pmn2_1", "property": "relaxed structure and formation energy", "method": {"name": "r²SCAN", "program": "dft", "known_error": "On oxides and halides in our tests, it missed measured formation enthalpies by 0.07 eV per atom and volumes by 1% on average. Its competing phases and elements may have used any of our builds. Put on one zero, their energies agreed within 0.13 meV per atom in nine of ten, but about one magnetic run in fifty ended in another state."}, "notes": ["A learned potential took the relaxation's first steps, and DFT finished it. No distortion of lower symmetry was looked for, except any that an order of spins or orbitals brings, so the crystal may be unstable against one.", "The hull is built from a list of measured and predicted phases of these elements, in the same method. Most of those were relaxed by a learned potential and then loosely by DFT, which in a few left the potential's cell as it was.", "A label such as O1 counts that element's sites, in the structure's order.", "The formation energy is relative to bcc Ba, hcp Be, diamond Si and O₂ molecules.", "The gap in r²SCAN is typically 20 to 30% too narrow, by our tests."], "values": {"formation_energy_eV_per_atom": -3.157, "energy_above_hull_meV_per_atom": 0, "cohesive_energy_eV_per_atom": 6.4, "band_gap_eV": 6.62, "gap_is_direct": false, "least_direct_gap_eV": 6.94, "density_g_per_cm3": 4.01, "volume_Å3_per_atom": 11.16, "magnetic_order": "none", "dimensions_of_bonding": 3, "is_polar": true, "nearest_neighbours_Å": {"Be–O": 1.59, "Si–O": 1.61, "Ba–O": 2.77}, "neighbours": {"Ba": "15 O at 2.77 to 3.51 Å [1 more O at 3.94 Å]", "Be": "4 O (1 at 1.59, 1 at 1.61 and 2 at 1.68 Å) [BeO₄ tetrahedron, angles 105 to 116°]", "Si": "4 O (2 at 1.61, 1 at 1.64 and 1 at 1.66 Å) [SiO₄ tetrahedron, angles 107 to 115°]", "O1": "2 Si at 1.66 Å (129° apart) and 1 Ba at 2.84 Å", "O2": "1 Be at 1.59 Å, 1 Si at 1.61 Å and 2 Ba at 2.87 and 3.09 Å", "O3": "1 Be at 1.61 Å, 1 Si at 1.61 Å and 2 Ba at 2.77 and 3.12 Å", "O4": "1 Si at 1.64 Å, 2 Be at 1.68 Å and 1 Ba at 3.31 Å"}, "shortest_distances_of_other_pairs_Å": {"Be–Si": 2.78, "Be–Be": 2.87, "Si–Si": 2.99, "Ba–Be": 3.43, "Ba–Si": 3.56}, "lowest_mixture_of_other_formulas": [{"formula": "Be2SiO4", "space_group": "R-3", "share_of_atoms": 0.389, "formation_energy_eV_per_atom": -3.012, "structure_is_from": "the Materials Project"}, {"formula": "BaBeSiO4", "space_group": "P6_3", "share_of_atoms": 0.389, "formation_energy_eV_per_atom": -3.191, "structure_is_from": "our own calculations"}, {"formula": "BaSi2O5", "space_group": "Pnma", "share_of_atoms": 0.222, "formation_energy_eV_per_atom": -3.175, "structure_is_from": "the Materials Project"}], "energy_above_that_mixture_meV_per_atom": -39}, "measured": ["Measured at an unlisted temperature: a = 11.649 Å, b = 4.918 Å and c = 4.675 Å (Acta Crystallographica E, 2012; COD 2236697). The relaxed volume is the same. In the measured cell, the relaxed fractional coordinates put every atom within 0.02 Å of its measured place.", "Measured on BaBe2Si2O7 (barylite, Pna21): density 4.046 g/cm³.", "Measured on BaBe2Si2O7 (barylite, Pna21): density 4.038 g/cm³ (calculated from X-ray cell).", "Measured on BaBe2Si2O7 (barylite): density 4 g/cm³.", "Measured: volume 11.16 Å³/atom (293 K, diffraction).", "Measured: volume 11.17 Å³/atom (diffraction)."], "structure": {"cell": {"a": 11.648, "b": 4.918, "c": 4.675}, "sites": [["Ba", "2a", 0, 0.2027, 0], ["Be", "4b", 0.2491, 0.8308, 0.007], ["Si", "4b", 0.1285, 0.675, 0.5209], ["O", "2a", 0, 0.7751, 0.4093], ["O", "4b", 0.133, 0.7302, 0.8603], ["O", "4b", 0.1394, 0.3553, 0.4522], ["O", "4b", 0.2231, 0.8663, 0.3579]], "relaxed_in": "r²SCAN", "before_relaxation": {"source": "a measured one from the Crystallography Open Database", "space_group": "Pmn2_1", "cell": {"a": 11.649, "b": 4.918, "c": 4.675}, "sites": [["Ba", "2a", 0, 0.2032, 0], ["Be", "4b", 0.2489, 0.8307, 0.0056], ["Si", "4b", 0.1283, 0.6753, 0.5213], ["O", "2a", 0, 0.7764, 0.4112], ["O", "4b", 0.1327, 0.7295, 0.8621], ["O", "4b", 0.139, 0.356, 0.4538], ["O", "4b", 0.223, 0.866, 0.3607]]}}, "notes_on_the_results": {"notes": ["Through its 15 O, Ba shares faces with 4 Ba and 2 Be, edges with 4 Be and 8 Si, and corners with 6 Ba, 2 Be and 2 Si. Through its 4 O, Be shares a face with 1 Ba, edges with 2 Ba, and corners with 1 Ba, 2 Be (Be–O–Be 118°) and 4 Si. Through its 4 O, Si shares edges with 4 Ba, and corners with 1 Ba, 4 Be and 1 Si (Si–O–Si 129°).", "Another structure of this formula, a measured one (COD 9000549) in space group Pnma, is level with the crystal, and has nearly the same volume.", "The relaxed crystal is itself among the listed phases, one from the Materials Project, and the Materials Project or the COD lists a sample in its space group.", "No moments survive from a start with parallel spins.", "The band gap is indirect, from the zone-boundary point k = (0.5, 0.5, 0.5) to Γ. The least direct gap lies at Γ. Here k is in the reciprocal axes of the conventional cell."]}, "run_times": {"relaxation_and_ground_state": ["r²SCAN single point, 2 runs (24 atoms): 14 s (32 k-points, spin-polarised) and 40 s (168 k-points) on 4 vCPUs.", "r²SCAN relaxation (24 atoms, 32 k-points, 4 steps): 19 s on 4 vCPUs (Intel Xeon 6975P-C).", "r²SCAN single point with band energies, 3 runs (24 atoms, 32 k-points): from 11 s (bands at 13 k-points) to 49 s (bands at 76 k-points) on 4 vCPUs, summing to 83 s.", "Together these used 10 vCPU-minutes."]}}